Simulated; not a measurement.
{"formula": "CaCu3Ir4O12", "space_group": "Im-3", "property": "vacancy", "of": {"defect": "Cu vacancy", "charge": 0}, "method": {"name": "r²SCAN supercell, relaxed in a fixed cell", "program": "dft", "known_error": "In 25 pure metals the vacancy's energy was 0.3 eV from the measured one on average and up to 1.1 eV off; no alloy or metallic compound was checked, and of magnetic compounds only two oxides, whose O vacancies were 0.3 and 0.9 eV too high."}, "notes": ["It is in a ferrimagnetic supercell of 80 atoms that repeats every 10.5 Å.", "In the compound the chemical potential of Cu is at most its element's, and wherever it is lower, the vacancy costs less by as much.", "The values leave out spin–orbit coupling.", "The remaining notes are on the crystal's structure and ground state.", "r²SCAN binds monovalent Cu in oxides too weakly against divalent Cu and the metal, by about 0.1 eV for each Cu atom in our test against measurement. So it makes Cu₂O unstable against CuO and Cu, though the real one is stable.", "Without a U, r²SCAN can turn an insulating oxide or halide with moments into a metal.", "The magnetic orders were compared without spin–orbit coupling, which is strong on Ir, and can change which is lowest.", "r²SCAN can give a metal moments that are too large, or that the real one lacks, and can choose the wrong order."], "caution": "The crystal's structure or ground state is in some doubt; see the notes after the results.", "structure": {"cell": {"a": 7.458}, "sites": [["Ca", "2a", 0, 0, 0], ["Cu", "6b", 0, 0.5, 0.5], ["Ir", "8c", 0.25, 0.25, 0.25], ["O", "24g", 0, 0.1701, 0.3072]], "relaxed_in": "r²SCAN", "starting_structure": "a calculated one from the Materials Project"}, "values": {"formation_energy_with_its_atom_put_in_its_element_eV": 1.97, "the_same_with_no_atom_moved_eV": 2.43, "element_as": "fcc Cu (space group Fm-3m)", "change_of_net_moment_muB": 2.8}, "ground_state": {"method": "r²SCAN", "program": "dft", "energy_above_hull_meV_per_atom": 61, "magnetic_order": "ferrimagnetic", "kind_of_order_is_decided_in_this_method": false}, "notes_on_the_results": {"notes": ["Relaxing moves the nearest atoms: 4 O by 0.09 Å outwards.", "A learned potential (PET-OMat) gave DFT its first guess, and found no other low minimum by pushing the atoms around this vacancy.", "The remaining notes are on the crystal's structure and ground state.", "The magnetic order is undecided, since the lowest states are too close to rank with confidence.", "Spin–orbit coupling takes the ground state's density of states at the Fermi level from 0.34 to 0.48 per eV per atom."]}, "run_times": {"this_property": ["The learned potential PET-OMat, relaxations of a supercell with a vacancy (79 atoms, 1 defect position): 69 s on 16 vCPUs (AMD EPYC).", "r²SCAN relaxation in a fixed cell, 2 runs (3×3×3 k-mesh, spin-polarised): 71 s (80 atoms, 5 steps) and 80 s (79 atoms, 7 steps) on 16 vCPUs (AMD EPYC).", "r²SCAN single point, 3 runs (spin-polarised): from 18 s (20 atoms, 864 k-points) to 3.4 min (79 atoms, 6×6×6 k-mesh) on 16 vCPUs (AMD EPYC), summing to 4.5 min.", "r²SCAN single point (20 atoms, 108 k-points, spin-polarised): 16 s on 4 vCPUs (AMD EPYC).", "Together these used 2.2 vCPU-hours.", "Its runs, timed or not, include those on the perfect crystal, but not any shared ones behind its element's energy."]}}